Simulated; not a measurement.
{"material": "an amorphous solid of 37.5% Li, 12.5% P, 50.0% S by atoms", "nominal_atomic_percent": {"Li": 37.5, "P": 12.5, "S": 50.0}, "how_its_cells_were_made": "The learned potential PET-MAD-S 1.6 cooled 6 melts of about 96 atoms (starting temperature 1900 to 2000 K) at 53 to 55 K/ps, under 1 GPa and with its pressure corrected to DFT's, to 45% of their starting temperature, and then to 300 K in a few ps. VASP, in r²SCAN+rVV10 without spin, then relaxed each glass's atoms and volume at 0 K. The melts were cooled under a load, which was chosen to bring six trial glasses near their measured densities. So fast a quench leaves more disorder than a real glass has, and the composition may really crystallise or unmix.", "cell": "Number 6 of 6. One cell's values scatter about the glass's.", "atoms_in_the_cell": {"Li": 36, "P": 12, "S": 48}, "structure": {"method": "A learned potential's quench, last relaxed in r²SCAN+rVV10 by our DFT code.", "cubic_cell_side_angstrom": 12.264, "positions_angstrom": {"Li": [[6.53, 4.12, 0.15], [1.77, 4.12, 8.42], [0.91, 11.6, 8.92], [5.11, 12.19, 1.43], [0.37, 4.32, 0.51], [2.46, 11.65, 2.23], [6.54, 11.97, 8.78], [11.72, 0.42, 12.18], [1.82, 8.95, 1.23], [7.74, 9.88, 11.7], [11.33, 9.56, 10.93], [5.08, 1.55, 11.37], [2.17, 6.7, 11.16], [9.9, 2.81, 9.14], [5.57, 6.54, 10.29], [1.3, 4.43, 5.0], [10.12, 9.39, 6.48], [8.75, 6.01, 4.93], [5.26, 3.94, 8.26], [8.71, 1.16, 0.31], [7.98, 3.37, 3.09], [10.62, 6.23, 8.64], [4.01, 8.26, 8.19], [3.89, 10.63, 5.99], [7.42, 3.35, 6.0], [0.71, 9.38, 5.77], [9.32, 0.08, 6.25], [3.32, 3.33, 0.45], [6.83, 11.15, 3.54], [5.03, 3.85, 3.12], [9.3, 6.76, 11.99], [0.97, 0.93, 5.61], [11.1, 2.63, 3.23], [6.16, 7.02, 3.13], [0.08, 7.29, 3.44], [4.78, 5.98, 5.58]], "P": [[2.45, 11.59, 11.11], [4.15, 10.17, 11.63], [10.57, 3.57, 5.87], [4.12, 1.81, 6.48], [10.21, 12.1, 9.58], [11.93, 11.27, 3.69], [2.6, 5.68, 2.38], [7.49, 7.27, 7.05], [0.99, 7.78, 8.08], [9.59, 9.03, 2.29], [9.56, 3.9, 12.16], [6.53, 9.2, 6.34]], "S": [[5.95, 1.74, 7.39], [11.71, 1.21, 9.83], [1.16, 6.62, 1.23], [10.03, 8.0, 3.96], [3.92, 8.41, 10.64], [5.5, 10.11, 7.81], [9.42, 2.11, 4.94], [5.83, 11.34, 11.19], [0.18, 7.5, 9.94], [5.18, 8.57, 4.94], [5.81, 2.24, 1.44], [1.93, 9.59, 7.78], [1.0, 9.75, 3.43], [0.88, 10.66, 12.12], [11.76, 7.5, 6.69], [10.76, 2.54, 0.9], [3.45, 3.73, 6.58], [2.47, 6.49, 4.24], [8.54, 5.03, 1.26], [10.98, 10.45, 8.7], [4.23, 1.66, 4.39], [2.85, 0.39, 7.14], [2.99, 0.83, 0.18], [5.83, 6.34, 7.83], [4.69, 4.02, 10.6], [8.73, 0.68, 8.46], [4.46, 5.8, 1.55], [0.07, 2.92, 6.66], [7.62, 9.22, 1.87], [4.14, 9.81, 1.37], [2.43, 6.4, 7.77], [10.84, 5.04, 11.04], [2.05, 3.7, 2.48], [10.72, 8.36, 0.77], [8.69, 7.82, 8.73], [9.56, 11.52, 11.45], [9.4, 4.42, 7.31], [10.99, 4.83, 4.33], [7.66, 7.77, 10.53], [7.38, 1.08, 2.25], [4.41, 11.92, 3.91], [6.69, 4.96, 4.39], [0.51, 0.76, 3.12], [11.54, 11.32, 5.69], [2.59, 4.33, 10.73], [8.02, 10.35, 5.56], [8.21, 2.94, 10.96], [10.12, 11.14, 2.59]]}}, "density": {"method": "The volume that VASP's r²SCAN+rVV10 gave after the learned potential's quench.", "known_error": "It was about 4% under the measured density in 32 chalcogenide glasses and films.", "g_per_cm3": 1.94}, "thermal_conductivity": {"method": "Calculated by the harmonic theory of Allen and Feldman, in r²SCAN+rVV10 without spin, by our plane-wave PAW DFT code. That relaxed the cell's atoms again at its volume, to 0.003 eV/Å, and found its force constants by perturbation theory, at 420 eV and Γ. They were interpolated to 4×4×4 wavevectors, with the long-ranged forces of the Born charges. A mode's diffusivity sums its couplings to the others by the heat flux, and we gave that sum's delta function a Gaussian's standard deviation of 0.86 meV, which is four spacings of the lower half of the modes. The modes have Bose–Einstein statistics, and the structure is frozen at every temperature. Anharmonicity, the long free paths of sound waves, any electrons' heat and a film's interfaces are left out.", "known_error": "It usually reads low, and it failed its check on changes. For about 35 chalcogenide glasses and films at room temperature, it gave a median of about 0.75 of the measured value, and 0.6 to 1.15 for eight in ten. Most bulk selenides read about 0.7, as did Ge₂Sb₂Te₅, the best-measured film, while one laboratory's films and two Te-rich glasses mostly read high. It followed the changes among bulk Ge–Ga–Se glasses, but among like tellurides it did worse than assuming none. Other temperatures are unchecked, and many such glasses soften or crystallise below 600 K.", "at_300_k_w_per_m_k": 0.425, "along_x_y_and_z_at_300_k_w_per_m_k": [0.404, 0.449, 0.423], "by_temperature_w_per_m_k": {"100 K": 0.289, "150 K": 0.354, "200 K": 0.39, "250 K": 0.412, "300 K": 0.425, "400 K": 0.441, "500 K": 0.448, "600 K": 0.453}}, "dielectric_response": {"method": "Perturbation theory in r²SCAN+rVV10 by our DFT code, on one shifted k-point, with the ions' part from the harmonic modes at Γ. One soft mode can dominate that part in a cell.", "known_error": "These weren't checked against measurements, and defect levels in a quenched cell's gap can inflate them. In 99 chalcogenide cells the electronic constant was a median 6% above that of a method in VASP, and the static one 9%.", "electronic_dielectric_constant": 4.34, "static_dielectric_constant": 9.98, "mean_born_charges_e": {"Li": 1.12, "P": 2.28, "S": -1.41}}, "run_times": ["r²SCAN+rVV10 relaxation, perturbation theory with a field and Allen–Feldman sums in our DFT code (96 atoms): 375 s on 16 vCPUs (AMD EPYC)."]}